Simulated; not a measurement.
{"formula": "CsClO4", "space_group": "Pnma", "property": "relaxed structure and formation energy", "method": {"name": "r²SCAN", "program": "dft", "known_error": "On oxides and halides in our tests, it missed measured formation enthalpies by 0.07 eV per atom and volumes by 1% on average. Its competing phases and elements may have used one too. Put on one zero, their energies agreed within 0.13 meV per atom in nine of ten, but about one magnetic run in fifty ended in another state."}, "notes": ["A learned potential took the relaxation's first steps, and DFT finished it. No distortion of lower symmetry was looked for, except any that an order of spins or orbitals brings, so the crystal may be unstable against one.", "The hull is built from a list of measured and predicted phases of these elements, in the same method. Most of those were relaxed by a learned potential and then loosely by DFT, which in a few left the potential's cell as it was.", "A label such as O1 counts that element's sites, in the structure's order.", "The formation energy is relative to bcc Cs, Cl₂ molecules and O₂ molecules.", "The gap in r²SCAN is typically 20 to 30% too narrow, by our tests."], "values": {"formation_energy_eV_per_atom": -0.752, "energy_above_hull_meV_per_atom": 16, "cohesive_energy_eV_per_atom": 2.98, "band_gap_eV": 6.58, "gap_is_direct": false, "least_direct_gap_eV": 6.6, "density_g_per_cm3": 3.32, "volume_Å3_per_atom": 19.37, "magnetic_order": "none", "dimensions_of_bonding": 3, "is_polar": false, "nearest_neighbours_Å": {"Cl–O": 1.44, "Cs–O": 3.17}, "neighbours": {"Cs": "12 O at 3.17 to 3.63 Å", "Cl": "4 O (1 at 1.44 and 3 at 1.45 Å)", "O1": "1 Cl at 1.45 Å and 3 Cs (1 at 3.19 and 2 at 3.40 Å)", "O2": "1 Cl at 1.44 Å and 3 Cs (1 at 3.26 and 2 at 3.63 Å)", "O3": "1 Cl at 1.45 Å and 3 Cs (1 at 3.17, 1 at 3.18 and 1 at 3.26 Å)"}, "shortest_distances_of_other_pairs_Å": {"Cs–Cl": 3.87}, "lowest_mixture_of_other_formulas": [{"formula": "O2", "space_group": "C2/m", "share_of_atoms": 0.667, "formation_energy_eV_per_atom": -0.028, "structure_is_from": "the Materials Project"}, {"formula": "CsCl", "space_group": "Pm-3m", "share_of_atoms": 0.333, "formation_energy_eV_per_atom": -2.248, "structure_is_from": "the Materials Project"}], "energy_above_that_mixture_meV_per_atom": 16}, "measured": ["The measured enthalpy of formation is −0.765 eV per atom, at 298 K, taken here to be of the form with space group Pnma (quoted by the CRC Handbook of Chemistry and Physics, 2000).", "The measured heat capacity is 18.05 J/(K·mol of atoms), at 298 K (quoted by the CRC Handbook of Chemistry and Physics, 2000).", "The measured standard entropy is 29.18 J/(K·mol of atoms), at 298 K (quoted by the CRC Handbook of Chemistry and Physics, 2000).", "A measured enthalpy of formation is usually for about 298 K, and from the elements in their standard states. It includes zero-point motion and the heat that the compound and its elements take up from 0 K, which a calculated formation energy leaves out.", "Measured: density 3.327 g/cm³ (H0_2).", "Measured: density 3.327 g/cm³ (orthorhombic, 277 K).", "Measured: formation enthalpy -105.81 kcal/mol (298 K).", "Measured: formation enthalpy -443.1 kJ/mol, or -0.7654 eV/atom (298 K).", "Measured: formation enthalpy -443.1 kJ/mol (298.15 K, evaluated thermochemical table).", "Measured on CsClO4 (F-43m): volume 21.01 Å³/atom (diffraction)."], "structure": {"cell": {"a": 9.943, "b": 5.951, "c": 7.856}, "sites": [["Cs", "4c", 0.187, 0.25, 0.1621], ["Cl", "4c", 0.0603, 0.25, 0.6962], ["O", "4c", 0.1644, 0.25, 0.5674], ["O", "4c", 0.4288, 0.25, 0.8815], ["O", "8d", 0.0752, 0.0515, 0.8026]], "relaxed_in": "r²SCAN", "before_relaxation": {"source": "a calculated one from the Materials Project", "space_group": "Pnma", "cell": {"a": 9.821, "b": 5.968, "c": 7.833}, "sites": [["Cs", "4c", 0.1884, 0.25, 0.1613], ["Cl", "4c", 0.0568, 0.25, 0.6972], ["O", "4c", 0.1585, 0.25, 0.5641], ["O", "4c", 0.422, 0.25, 0.8753], ["O", "8d", 0.0744, 0.0526, 0.8031]]}}, "notes_on_the_results": {"notes": ["Another structure of this formula, one from the Materials Project in space group P4_2/nmc, lies 3 meV per atom above the crystal, which counts as a tie, and its volume is about 4% larger.", "The relaxed crystal is itself among the listed phases, one from the Materials Project, and the Materials Project or the COD lists a sample in its space group.", "No moments survive from a start with parallel spins.", "The band gap is indirect, from a point near k = (0.06, 0.23, 0.29) to Γ. The least direct gap lies at Γ. Here k is in the reciprocal axes of the conventional cell."]}, "run_times": {"relaxation_and_ground_state": ["r²SCAN single point (24 atoms, 24 k-points, spin-polarised): 22 s on 4 vCPUs (AMD EPYC).", "r²SCAN single point (24 atoms, 90 k-points): 9 s on 16 vCPUs (AMD EPYC).", "r²SCAN relaxation (24 atoms, 24 k-points, 7 steps): 15 s on 16 vCPUs (AMD EPYC).", "r²SCAN single point with band energies, 2 runs (24 atoms, 24 k-points): 7 s (bands at 18 k-points) and 17 s (bands at 58 k-points) on 16 vCPUs (AMD EPYC).", "Together these used 14 vCPU-minutes."]}}